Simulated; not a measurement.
{"formula": "ScMg2Rh3", "space_group": "P-3m1", "property": "electron–phonon coupling and superconductivity", "method": {"name": "Harmonic phonons and their coupling to the electrons by linear response in r²SCAN, without spin–orbit coupling, and then the isotropic Eliashberg equations, with an assumed μ* of 0.13, the conventional value (arXiv:cond-mat/9604124), which we take at the phonons' root mean square energy", "program": "dft", "known_error": "In our tests on 39 superconductors it gave 0.3 to 5.5 times the measured transition temperature, and typically 1.3 times, on 20 its λ was typically 1.5 times the value inferred from experiment, and a few metals that hardly superconduct, or don't, got transitions of up to 12 K."}, "notes": ["The mesh of phonons stands for a supercell 13 Å wide. The electrons' smearing of 0.4 eV, with which the phonons were calculated, can hide a weak charge-density wave. For the sums over the Fermi surface, the phonons and their coupling were interpolated onto a much denser mesh.", "A transition temperature of zero means that none was found down to 0.1 K."], "structure": {"cell": {"a": 4.43, "c": 5.396}, "sites": [["Sc", "1a", 0, 0, 0], ["Mg", "2d", "1/3", "2/3", 0.3386], ["Rh", "1b", 0, 0, 0.5], ["Rh", "2d", "1/3", "2/3", 0.8324]], "relaxed_in": "r²SCAN", "starting_structure": "a calculated one from the Alexandria database"}, "values": {"electron_phonon_coupling_lambda": 0.13, "lambda_by_the_element_that_moves": {"Sc": 0.02, "Mg": 0.02, "Rh": 0.09}, "three_lowest_branches_share_of_lambda_percent": 33, "most_strongly_coupled_share_of_the_zone_that_gives_half_of_lambda_percent": 46, "superconducting_temperature_K": 0.0, "superconducting_temperature_at_other_mu_star_K": {"0.10": 0, "0.16": 0}, "superconducting_temperature_anisotropic_K": 0.0, "sommerfeld_coefficient_with_phonon_enhancement_mJ_per_K2_per_mol_of_formula_units": 6.4, "states_of_both_spins_at_fermi_level_per_eV_per_atom": 0.4, "plasma_energy_eV": 6.0, "root_mean_square_fermi_speed_1e6_m_per_s": 0.73, "coupling_weighted_logarithmic_mean_phonon_energy_meV": 17, "coupling_weighted_root_mean_square_phonon_energy_meV": 21, "lambda_times_mean_square_phonon_energy_meV2": 60, "phonon_energy_below_which_half_of_lambda_lies_meV": 16, "highest_phonon_energy_meV": 42}, "ground_state": {"method": "r²SCAN", "program": "dft", "energy_above_hull_meV_per_atom": 0, "magnetic_order": "none"}, "notes_on_the_results": {"notes": ["With an eighth of the points on the mesh for the Fermi surface, λ comes out 2% higher. The full mesh's density of states is within 3% of the converged one. The phonons' own mesh wasn't refined. At q = (0.5, 0, 0) and q = (0.5, 0, 0.5) in the reciprocal axes of the cell that is given, where a distortion would double the primitive cell, the phonons are merely interpolated, so an instability there could be missed."]}, "run_times": {"this_property": ["r²SCAN single point, 2 runs (6 atoms): 5 s (5×5×5 k-mesh) and 11 s (972 k-points) on 4 vCPUs (Intel Xeon).", "r²SCAN relaxation (6 atoms, 525 k-points, 2 steps): 7 s on 4 vCPUs (Intel Xeon).", "r²SCAN DFPT electron–phonon coupling with its ground state, Boltzmann resistivity and Eliashberg equations (6 atoms, 486 k-points, 18-point q-mesh, 3,888-point fine k- and q-mesh): 15 min on 60 vCPUs (Intel Xeon).", "Together these used 15 vCPU-hours."]}}